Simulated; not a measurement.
{"formula": "V6MoCr5", "space_group": "Cmmm", "property": "magnetic moments under pressure", "method": {"name": "r²SCAN, from cells of slightly less and more volume with the shape and atoms relaxed, at 0 K", "program": "dft", "known_error": "In our tests of r²SCAN on three strongly magnetic metals, the net moment's fall with pressure was within 12% of the measured one in two of them, but three times too small in YFe₂, and in 29 crystals whose d ln m/d ln V was 1 or more, another meta-GGA found no magnetic order in half, and typically differed by a factor of two in the rest."}, "notes": ["r²SCAN can give V, Cr or Mn moments that are too large, or that the real metal lacks, and may then make it far too soft. In one test, on ten metals in which a third or more of the atoms were of those elements and had at least 1 μB, three bulk moduli were 24 to 43% below the measured ones, and the rest within 18%.", "The remaining notes are on the crystal's structure and ground state.", "r²SCAN puts the magnetic metals Cr, Fe and Co too low in energy beside many of their compounds, so one that has been made can seem unstable, most of all where that element is among its competing phases.", "r²SCAN can give a metal moments that are too large, or that the real one lacks, and can choose the wrong order."], "values": {"log_moment_slope_with_log_volume": 5.42, "hydrostatic_bulk_modulus_GPa": 129}, "structure": {"cell": {"a": 4.188, "b": 12.595, "c": 5.929}, "sites": [["V", "4k", 0, 0, 0.2543], ["V", "8n", 0, 0.3321, 0.2529], ["Mo", "2b", 0.5, 0, 0], ["Cr", "2c", 0.5, 0, 0.5], ["Cr", "4i", 0, 0.1702, 0], ["Cr", "4j", 0, 0.167, 0.5]], "relaxed_in": "r²SCAN", "starting_structure": "a calculated one from the Alexandria database"}, "ground_state": {"method": "r²SCAN", "program": "dft", "energy_above_hull_meV_per_atom": 56, "magnetic_order": "ferrimagnetic"}, "notes_on_the_results": {"notes": ["With 2% less and more volume (steps of 0.02 in ln V), and the shape and atoms relaxed, in the same magnetic order, the pressure changes by +2.62 and −2.53 GPa, which is a bulk modulus of 129 GPa. Each 1% of volume changes a by 0.33%, b by 0.34% and c by 0.33%.", "The integral of the spin density's size, which is 1.28 μB per atom, changes by −11.68% when squeezed and by +10.01% when stretched, so d ln m/d ln V is 5.42. The net moment changes by −0.423 and +0.266 μB per formula unit."]}, "run_times": {"this_property": ["r²SCAN relaxation in a fixed cell, 6 runs (12 atoms, 560 k-points, spin-polarised): from 33 s (1 step) to 1.9 min (4 steps) on 16 vCPUs (Intel Xeon), summing to 7.6 min."]}}